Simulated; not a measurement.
{"formula": "Rb2I2Br5", "space_group": "P1", "property": "relaxed structure and formation energy", "method": {"name": "r²SCAN+rVV10", "program": "dft"}, "notes": ["The values with spin–orbit coupling rest on a further run, with no atom moved. All the others leave it out.", "The hull is built from a list of measured and predicted phases of these elements, in the same method. Most of those were relaxed by a learned potential and then loosely by DFT, which in a few left the potential's cell as it was.", "A label such as Rb1 counts that element's sites, in the structure's order.", "The formation energy is relative to bcc Rb, solid I₂ and solid Br₂.", "The gap of a halide in r²SCAN+rVV10 is typically 25 to 35% too narrow, by our tests.", "With spin–orbit coupling a gap in r²SCAN+rVV10 is usually too narrow, so it needn't be nearer the real one than the gap without."], "caution": "Some of these results are doubtful; see the notes after them.", "structure": {"cell": {"a": 6.258, "b": 10.432, "c": 10.839, "alpha": 84.69, "beta": 77.96, "gamma": 92.65}, "sites": [["Rb", "1a", 0, 0, 0], ["Rb", "1a", 0.2241, 0.7153, 0.4919], ["Rb", "1a", 0.4281, 0.5244, 0.959], ["Rb", "1a", 0.6495, 0.2409, 0.4951], ["I", "1a", -0.0283, 0.3994, 0.6919], ["I", "1a", 0.3677, 0.1302, 0.2373], ["I", "1a", 0.4245, 0.8677, 0.776], ["I", "1a", 0.8658, 0.6275, 0.2282], ["Br", "1a", 0.0543, 0.2818, 0.187], ["Br", "1a", 0.1325, 0.0632, 0.4715], ["Br", "1a", 0.2509, 0.7768, 0.1617], ["Br", "1a", 0.045, 0.7111, 0.8372], ["Br", "1a", 0.2637, 0.2557, 0.7774], ["Br", "1a", 0.4835, 0.4796, 0.2953], ["Br", "1a", 0.6067, 0.2106, 0], ["Br", "1a", 0.6644, 0.9684, 0.3024], ["Br", "1a", 0.6726, 0.5585, 0.6143], ["Br", "1a", 0.7869, 1.0251, 0.7291]], "relaxed_in": "r²SCAN+rVV10", "before_relaxation": {"source": "a calculated one from the Open Quantum Materials Database", "space_group": "P1", "cell": {"a": 7.585, "b": 10.318, "c": 10.888, "alpha": 89.9, "beta": 71.23, "gamma": 88.66}, "sites": [["Rb", "1a", 0, 0, 0], ["Rb", "1a", 0.1191, 0.7108, 0.5052], ["Rb", "1a", 0.3663, 0.4974, 0.9747], ["Rb", "1a", 0.7194, 0.2352, 0.5211], ["I", "1a", 0.0377, 0.3609, 0.7445], ["I", "1a", 0.3852, 0.1413, 0.2498], ["I", "1a", 0.4862, 0.8444, 0.7735], ["I", "1a", 0.8212, 0.623, 0.2882], ["Br", "1a", 0.0998, 0.2739, 0.2004], ["Br", "1a", 0.1337, 0.0485, 0.4659], ["Br", "1a", 0.1506, 0.7557, 0.1833], ["Br", "1a", 0.1627, 0.7144, 0.811], ["Br", "1a", 0.3137, 0.217, 0.7935], ["Br", "1a", 0.5028, 0.4914, 0.3985], ["Br", "1a", 0.6457, 0.2444, 0.0385], ["Br", "1a", 0.6503, 0.9971, 0.3082], ["Br", "1a", 0.7649, 0.5102, 0.6954], ["Br", "1a", 0.8049, 0.9751, 0.7366]]}}, "values": {"formation_energy_eV_per_atom": -0.938, "energy_above_hull_meV_per_atom": 36, "cohesive_energy_eV_per_atom": 2.27, "band_gap_eV": 1.72, "gap_is_direct": false, "least_direct_gap_eV": 1.77, "density_g_per_cm3": 3.98, "volume_Å3_per_atom": 38.2, "magnetic_order": "none", "formation_energy_with_spin_orbit_eV_per_atom": -0.936, "band_gap_with_spin_orbit_eV": 1.52, "least_direct_gap_with_spin_orbit_eV": 1.54, "dimensions_of_bonding": 3, "is_polar": true, "nearest_neighbours_Å": {"I–Br": 2.67, "Rb–Br": 3.37}, "neighbours": {"Rb1": "8 Br (7 at 3.37 to 3.76 and 1 at 4.30 Å) and 2 I at 3.62 and 4.07 Å [1 more I at 4.36 Å]", "Rb2": "7 Br at 3.54 to 3.84 Å and 3 I (1 at 3.85, 1 at 3.99 and 1 at 4.12 Å) [1 more I at 4.60 Å]", "Rb3": "8 Br at 3.53 to 4.14 Å and 3 I (1 at 3.93 and 2 at 4.32 Å) [2 more I at 4.56 to 4.69 Å]", "Rb4": "8 Br at 3.49 to 3.72 Å and 2 I at 3.67 and 3.84 Å", "I1": "2 Br at 2.67 and 2.77 Å (176° apart) and 3 Rb (1 at 3.67, 1 at 3.85 and 1 at 4.32 Å)", "I2": "4 Br at 2.67 to 2.73 Å and 2 Rb at 3.84 and 4.07 Å", "I3": "2 Br at 2.67 and 2.74 Å (177° apart) and 3 Rb (1 at 3.62, 1 at 3.93 and 1 at 3.99 Å)", "I4": "2 Br at 2.71 and 2.73 Å (180° apart) and 1 Rb at 4.12 Å", "Br1, Br3, Br5, Br6 and Br8": "1 I at 2.67 to 2.73 Å and 3 Rb at 3.42 to 3.84 Å", "Br2": "1 I at 2.67 Å, 1 Br at 3.14 Å (I–Br–Br 168°) and 3 Rb (1 at 3.59, 1 at 3.69 and 1 at 3.72 Å)", "Br4": "1 I at 2.74 Å and 4 Rb (3 at 3.54 to 3.67 and 1 at 4.14 Å)", "Br7": "1 I at 2.73 Å and 3 Rb (1 at 3.37, 1 at 3.53 and 1 at 4.30 Å)", "Br9": "1 I at 2.77 Å and 4 Rb at 3.67 to 3.73 Å", "Br10": "1 I at 2.67 Å, 1 Br at 3.14 Å and 2 Rb at 3.46 and 3.50 Å"}, "lowest_mixture_of_other_formulas": [{"formula": "RbIBr2", "space_group": "Pnma", "share_of_atoms": 0.667, "formation_energy_eV_per_atom": -1.09, "structure_is_from": "our own calculations"}, {"formula": "RbIBr4", "space_group": "C2/c", "share_of_atoms": 0.333, "formation_energy_eV_per_atom": -0.743, "structure_is_from": "Alexandria"}], "energy_above_that_mixture_meV_per_atom": 36}, "notes_on_the_results": {"notes": ["DFT reaches this structure both by itself and after a learned potential has taken the relaxation's first steps. No distortion of lower symmetry was looked for, except any that an order of spins or orbitals brings, so the crystal may be unstable against one.", "The crystal's relaxation moved far from the starting structure.", "Another structure of this formula, one from OQMD in space group P1 too, lies 2 meV per atom above the crystal, which counts as a tie, and its volume is about 2% larger.", "No moments survive from a start with parallel spins.", "The band gap is indirect, from the zone-boundary point k = (0, 0, 0.5) to the zone-boundary point k = (0.5, 0, 0). The least direct gap lies at a point near k = (−0.31, 0.11, 0.15). Here k is in the reciprocal axes of the conventional cell."], "on_the_method": {"known_error": "On compounds with a large volume per atom in our tests, it missed measured formation enthalpies by 0.06 eV per atom and volumes by 1.7% on average. Its competing phases and elements may have used any of our builds. Put on one zero, their energies agreed within 0.13 meV per atom in nine of ten, but about one magnetic run in fifty ended in another state."}}, "run_times": {"relaxation_and_ground_state": ["The learned potential PET-MAD, first guess at the structure, which DFT may not use (18 atoms): 16 s on 4 vCPUs (AMD EPYC).", "r²SCAN+rVV10 single point, 2 runs (18 atoms, spin-polarised): 22 s (12 k-points) and 28 s (18 k-points) on 16 vCPUs (Intel Xeon).", "r²SCAN+rVV10 single point (18 atoms, 12 k-points): 38 s on 4 vCPUs (Intel Xeon).", "r²SCAN+rVV10 relaxation, 5 runs (18 atoms): from 16 s (12 k-points, 2 steps) to 53 s (18 k-points, 11 steps) on 16 vCPUs (Intel Xeon), summing to 2.8 min.", "r²SCAN+rVV10 single point with band energies, 4 runs (18 atoms, 16 k-points): from 10 s (bands at 30 k-points) to 35 s (bands at 46 k-points) on 16 vCPUs, summing to 88 s.", "r²SCAN+rVV10+SOC single point with band energies, 2 runs (18 atoms, 12 k-points): 24 s (with a search for the band edges over many further k-points) and 74 s (bands at 14 k-points) on 16 vCPUs.", "Together these used 1.8 vCPU-hours."]}}